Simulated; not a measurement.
{"property": "adsorption energy", "adsorbate": "Hacac", "adsorbate_name": "acetylacetone (enol)", "adsorbate_formula": "C5H8O2", "surface": "TiN(111), with a full layer of O in the places of the next N, and H on one O in three", "series": ["Adsorption of the β-diketones on TiN(111), with a full layer of O in the places of the next N, and H on one O in three, changing the end groups", "Adsorption of Hacac on the metals, nitrides and oxides that meet in selective deposition, changing the surface", "Adsorption of Hacac on TiN(111), changing how the surface is ended"], "definition": "The energy of the slab with one adsorbate, less those of the relaxed clean slab and the free adsorbate, so that a negative one means binding. It has no zero-point, thermal or spin–orbit term.", "method": "Plane-wave PAW DFT, with a dipole correction and Gaussian smearing of 0.2 eV, extrapolated to none. r²SCAN+rVV10 relaxed the slabs at a cutoff of 570 eV with a shifted 2×2 mesh, and their energies are single points with a shifted 3×3 mesh. rev-vdW-DF2 and vdW-DF2 each relaxed the lowest structure and its references again, with no search of its own (so a looser form may be lower in it) and with the slab scaled to its own lattice, at 510 eV (570 for vdW-DF2). The free adsorbate is in a box, at Γ with 0.01 eV of smearing, relaxed from a conformer that the learned potential OrbMol chose. The DFT code's cutoffs are the middle of a smooth edge, and its single points have its search for lower electronic states. The slab's runs have no spin.", "slab": "The slab was cut from the bulk crystal, with 7 atomic layers, of which 4 are Ti. The lowest 3 are held at the bulk's places. A held layer of O covers its back. Its cell has 48 Ti, 36 N, 24 O and 4 H, and one adsorbate on one side, which is 1.08 per nm².", "search": "The learned potential PET-MAD with D3 and another learned potential proposed poses from 240 starts and 68 further moves. DFT took a few steps in 10 trials, and went on to relax 4. The search was for the whole molecule, and didn't look for its reactions, whose products may lie much lower. Starts were put in contact, so a barrier may lie between the gas and a structure here.", "known_errors": "This sort of face wasn't checked against measurements. On others r²SCAN+rVV10 mostly bound small adsorbates too strongly, with mean errors of 23% for atoms, radicals and CO on bare metals, 31% for other molecules there and 41% on bare conducting compounds. Against the RPA on its own structures, on Cu, Ru, Mo and TiN, r²SCAN+rVV10 bound molecules more strongly by 0.42 eV on average (44%, in 38 cases), and atoms and radicals by 0.45 eV (12%, in 17). rev-vdW-DF2 did so by 21% and 13%. In 70 random cases, two searches that were at least as thorough as this one differed by over 0.05 eV in five (by up to 1.2 eV, or about 50%), and in a sixth only one of them found a minimum with the molecule whole. So a lower structure is missed in a few per cent or more. In 25 cases, 1.3 to 2 times the area moved the energy by 0.02 eV on average (1%), and 0.19 at most. On ten metallic faces two more held layers moved CO's and O's energies by 0.06 eV on average (2%), and by 0.13 at most.", "notes": ["The full, ordered layer is an idealised ending."], "adsorption_energy_eV": {"r²SCAN+rVV10": -1.06, "rev-vdW-DF2": -0.96, "vdW-DF2": -0.94}, "agreement": "The 3 functionals agree on the sign. They span 0.12 eV, or 11% of r²SCAN+rVV10's value.", "log10_of_the_desorption_rate_per_s": {"about": "Only an estimate, which takes the binding energy for the barrier. Its prefactor of 1e16 per second is assumed, and could be off by two or three powers of ten. Each 0.1 eV of error in the energy is about another, and r²SCAN+rVV10 mostly binds too strongly, so the true rate is probably higher, and may lie outside the range. A reaction may come first.", "150 °C": {"r²SCAN+rVV10": 3, "range_over_the_functionals": [3, 5]}, "300 °C": {"r²SCAN+rVV10": 7, "range_over_the_functionals": [7, 8]}}, "in_r²SCAN+rVV10": {"geometry": {"about": "A bond here is a distance within 0.4 Å of the sum of two covalent radii, or 0.3 Å with H.", "binding": "No atom of it is within bonding distance of the surface. It accepts 2 hydrogen bonds.", "hydrogen_bonds_ang": [{"surface O–H···O": 1.7}, {"surface O–H···O": 2.11}], "height_of_its_lowest_O_over_the_outermost_O_ang": 2.41, "its_most_changed_bonds_free_and_adsorbed_ang": {"O–H": [[1.036, 1.018]]}, "largest_move_in_the_slab_but_for_H_ang": {"Ti": 0.03}, "shortest_distance_to_its_periodic_images_ang": 4.19}, "parts_of_the_energy_eV": {"straining_the_slab": 0.07, "straining_the_adsorbate": 0.03, "between_its_periodic_images_without_the_slab": -0.02, "joining_the_two_in_those_shapes": -1.14}, "rVV10's_term_within_the_whole_eV": -0.45, "bader_charges_e": {"net_on_the_adsorbate's_atoms": 0.03, "at_its_closest_bonds_before_and_after": {"adsorbate O (which had bonds to 1 C)": [-1.2, -1.21], "surface H (which had bonds to 1 O)": [0.61, 0.65], "adsorbate O (which had bonds to 1 C and 1 H)": [-1.2, -1.2]}}, "dipole_of_the_free_adsorbate_debye": 3.12, "work_function_clean_and_covered_eV": [3.53, 3.1], "structure": {"about": "In Å, from the slab's nearest atom, with z along the outward normal.", "cell_ang": [[10.347, 0.0, 0.0], [-5.174, 8.961, 0.0], [0.0, 0.0, 31.0]], "adsorbate": ["C -0.50 -2.27 1.93", "C 0.84 -1.62 1.76", "O 0.89 -0.41 1.38", "C 2.03 -2.34 2.06", "C 3.27 -1.75 1.90", "C 4.55 -2.46 2.13", "O 3.39 -0.51 1.49", "H -1.21 -1.86 1.21", "H -0.86 -2.05 2.94", "H -0.43 -3.35 1.81", "H 1.97 -3.35 2.42", "H 5.23 -1.83 2.71", "H 4.41 -3.41 2.63", "H 5.02 -2.63 1.15", "H 2.45 -0.18 1.31"], "nearest_atoms_of_the_slab": ["H 0.00 0.00 0.00", "H 4.79 0.02 0.00", "O 4.97 -2.92 -1.06", "O -0.19 0.06 -0.97", "H 2.37 -4.36 0.01", "O 2.38 -1.43 -1.08", "O -0.19 -2.92 -1.06", "O -2.79 -1.44 -1.05", "O 2.38 1.55 -1.06", "O 4.95 0.06 -0.95", "H -2.79 -4.45 0.01", "Ti 3.17 0.07 -2.10", "Ti -1.88 -2.85 -2.08", "Ti 5.88 -1.49 -2.08", "O 2.38 -4.41 -0.95", "Ti 0.70 -1.49 -2.10", "Ti 3.29 -2.85 -2.09", "O -2.79 -4.42 -0.95", "Ti 5.76 -4.41 -2.09", "O -0.21 -5.91 -1.06", "Ti -2.00 0.07 -2.06"]}}, "as_the_other_functionals_relaxed_it": {"rev-vdW-DF2": {"lattice_longer_by_percent": 0.1, "distance_from_its_H_to_O_ang": 2.23}, "vdW-DF2": {"lattice_longer_by_percent": 2.5, "distance_from_its_H_to_O_ang": 2.38}}, "orbital_levels_from_the_vacuum_eV": {"about": "An empty level within 1.2 eV of the vacuum is left out.", "r²SCAN+rVV10": {"free_adsorbate": {"highest_filled": -6.14, "lowest_empty": -2.11}}}, "runs_below": "They are those on the slab with its adsorbate, and any that ran out of memory. The references' had like inputs, and are left out with their warnings. The first steps were stopped after six on purpose, which the DFT code can call a failure.", "run_times": ["relaxations with a learned potential, and not DFT, 2 runs (127 atoms): 3 to 45 s each on one shared H100.", "anneals by molecular dynamics, and relaxations with a learned potential, and not DFT (127 atoms): 39 s on one shared H100.", "search for poses with the learned potential PET-MAD-S 1.6.0 and D3 (127 atoms): 2,003 s on 16 vCPUs (AMD EPYC).", "r²SCAN+rVV10 first steps from several poses in the DFT code, 3 runs (127 atoms): 612 to 942 s each on 8 vCPUs (AMD EPYC, Intel Xeon).", "r²SCAN+rVV10 relaxation, 4 runs (127 atoms): 73 to 1,261 s each on 8 vCPUs (AMD EPYC, Intel Xeon).", "run in the DFT code that needed more memory, 2 runs: 444 to 480 s each on 8 vCPUs (AMD EPYC).", "r²SCAN+rVV10 single point (127 atoms): 339 s on 16 vCPUs (AMD EPYC).", "r²SCAN+rVV10 single point, 2 runs (127 atoms): 405 to 677 s each on 8 vCPUs (AMD EPYC, Intel Xeon).", "rev-vdW-DF2 relaxation (127 atoms): 155 s on 8 vCPUs (AMD EPYC).", "rev-vdW-DF2 single point (127 atoms): 93 s on 8 vCPUs (AMD EPYC).", "vdW-DF2 relaxation (127 atoms): 701 s on 8 vCPUs (AMD EPYC).", "vdW-DF2 single point (127 atoms): 79 s on 16 vCPUs (AMD EPYC)."]}